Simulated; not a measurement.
{"formula": "Cr2As", "space_group": "P-62m", "property": "phonon-limited electrical resistivity", "method": {"name": "An attempt at harmonic phonons and their coupling to each spin's electrons by linear response in PBEsol, without spin–orbit coupling", "program": "dft", "known_error": "It leaves out magnons and disorder of the spins, and in our tests it gave 0.24 to 0.79 times the measured resistivities of seven magnets that are ordered at 300 K, and Fe's current a polarisation of 21%, against 77% measured in a film (arXiv:2412.20531)."}, "notes": ["It's in PBEsol since we don't run r²SCAN's linear response on magnets.", "The remaining notes are on the crystal's structure and ground state.", "A real form can lie above another if it is made at high pressure or temperature. DFT can also misrank two forms, as r²SCAN puts rutile above anatase, and hcp Co above bcc.", "r²SCAN puts the magnetic metals Cr, Fe and Co too low in energy beside many of their compounds, so one that has been made can seem unstable, most of all where that element is among its competing phases.", "r²SCAN can give a metal moments that are too large, or that the real one lacks, and can choose the wrong order.", "r²SCAN's large moments on Cr made several metals' volumes over 5% too large in our tests."], "caution": "Some of these results are doubtful; see the notes after them.", "structure": {"cell": {"a": 6.504, "c": 3.744}, "sites": [["Cr", "3f", 0.4007, 0, 0], ["Cr", "3g", 0.7495, 0, 0.5], ["As", "1a", 0, 0, 0], ["As", "2d", "1/3", "2/3", 0.5]], "relaxed_in": "r²SCAN", "starting_structure": "a calculated one from the Materials Project"}, "values": {"resistivity_300K_microohm_cm": null}, "ground_state": {"method": "r²SCAN", "program": "dft", "energy_above_hull_meV_per_atom": 89, "magnetic_order": "ferrimagnetic"}, "notes_on_the_results": {"notes": ["No value is given. PBEsol loses or turns 50% of its moments, so the response would be of another state than the ground state's. Either state may be the real one.", "PBEsol relaxes it to a rather different crystal. In PBEsol it has an imaginary harmonic phonon, of 11.2i meV at q = (0, 0, 0.5) in the reciprocal axes of the cell that is given. In this magnetic order the crystal may distort, or be held by its atoms' own motion, or the functional may be wrong. Over the two modes of that frequency, Cr has 83% of the atoms' mean square displacement and As 17%. That displacement is 82% along c and 18% in the plane of a and b. Of the mean square motion between Cr and its nearest neighbours (As and Cr), 24% is along the bonds and the rest across them. The run stops at the first phonon past about 2.5i meV, so any that it hadn't reached may be more strongly imaginary.", "The run wasn't on the structure given, but on the one to which it relaxes again in PBEsol.", "The remaining notes are on the crystal's structure and ground state.", "Another structure of this formula, a measured one (COD 9008330) in space group P4/nmm, lies 16 meV per atom below the crystal."]}, "run_times": {"this_property": ["PBEsol single point, 2 runs (9 atoms, spin-polarised): 7 s (96 k-points) and 55 s (960 k-points) on 4 vCPUs.", "PBEsol relaxation, 2 runs (9 atoms, spin-polarised): 19 s (432 k-points, 2 steps) and 45 s (360 k-points, 11 steps) on 4 vCPUs (AMD EPYC).", "PBEsol DFPT electron–phonon coupling with its ground state and Boltzmann resistivity, stopped early after an imaginary phonon (9 atoms, 432 k-points, 16-point q-mesh, spin-polarised): 23 min on 60 vCPUs (Intel Xeon).", "Together these used 24 vCPU-hours."]}}